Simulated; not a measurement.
{"formula": "BaB6", "space_group": "Pm-3m", "property": "the elastic constants, and the bulk, shear and Young's moduli", "method": {"name": "small strains, starting from the crystal as relaxed in rev-vdW-DF2", "program": "VASP 6.6.1", "run_in": "rev-vdW-DF2", "as_run": ["VASP strained the relaxed crystal, in rev-vdW-DF2."], "in_general": "The cell is strained slightly along each independent direction, its atoms are relaxed, and the elastic constants are read from the stresses, in the ground state's own method and magnetic order. The moduli are Hill's means for a dense polycrystal at 0 K. They say how a perfect crystal gives at first, and nothing of when it yields or breaks. Our DFT code, VASP or ABINIT gives the forces and stresses, and our own scripts fit the constants to them. Outside our DFT code they also relax the atoms, and they correct VASP's stress for its cutoff."}, "notes": ["VASP strained the relaxed crystal, in rev-vdW-DF2."], "values": {"bulk_modulus_in_GPa": 150, "shear_modulus_in_GPa": 134, "Young's_modulus_in_GPa": 309}, "structure": {"cell": {"a": 4.255}, "sites": [["Ba", "1a", 0, 0, 0], ["B", "6f", 0.2043, 0.5, 0.5]], "relaxed_in": "rev-vdW-DF2", "starting_structure": "a measured one from the Crystallography Open Database"}, "notes_on_the_results": {"notes": ["Elastic constants in GPa (atoms relaxed under strains of about 1%): C₁₁ = 393, C₁₂ = 28.0, C₄₄ = 108.", "A polycrystal, by Hill's mean: bulk modulus 150 GPa, shear modulus 134 GPa, Young's modulus 309 GPa, Poisson's ratio 0.16."]}, "run_times": {"this_calculation": ["The learned potential PET-OMat, finite-difference Hessian to precondition DFT's relaxation, 2 runs (7 atoms): 11 s each on 4 vCPUs (AMD EPYC).", "VASP, rev-vdW-DF2 relaxation in a fixed cell for the elastic constants, 2 runs (7 atoms, 16×16×16 k-mesh, 3 steps): 4.5 min each on 16 vCPUs (AMD EPYC).", "Together these used 2.4 vCPU-hours."]}}